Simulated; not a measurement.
{"formula": "Mg5Ga6", "space_group": "P6_3/mcm", "property": "relaxed structure and formation energy", "method": {"name": "r²SCAN", "program": "dft", "known_error": "On alloys and other crystals with few anions or none in our tests, it missed measured formation enthalpies by 0.05 eV per atom and volumes by 1.5% on average. Its competing phases and elements may have used any of our builds. Put on one zero, their energies agreed within 0.13 meV per atom in nine of ten, but about one magnetic run in fifty ended in another state."}, "notes": ["A learned potential took the relaxation's first steps, and DFT finished it. No distortion of lower symmetry was looked for, except any that an order of spins or orbitals brings, so the crystal may be unstable against one.", "The hull is built from a list of measured and predicted phases of these elements, in the same method. Most of those were relaxed by a learned potential and then loosely by DFT, which in a few left the potential's cell as it was.", "The states at the Fermi level are averaged over about 0.1 eV.", "A label such as Mg1 counts that element's sites, in the structure's order.", "The formation energy is relative to hcp Mg and α-Ga."], "values": {"formation_energy_eV_per_atom": -0.099, "energy_above_hull_meV_per_atom": 68, "cohesive_energy_eV_per_atom": 2.42, "band_gap_eV": 0.0, "states_at_fermi_level_per_eV_per_atom": 0.36, "unenhanced_sommerfeld_coefficient_mJ_per_K2_per_mol_of_atoms": 0.84, "density_g_per_cm3": 4.22, "volume_Å3_per_atom": 19.32, "magnetic_order": "none", "dimensions_of_bonding": 3, "is_polar": false, "nearest_neighbours_Å": {"Ga–Ga": 2.62, "Mg–Ga": 2.78}, "neighbours": {"Mg1": "6 Ga at 2.87 Å and 6 Mg at 3.45 Å", "Mg2": "6 Ga (2 at 2.78 and 4 at 2.92 Å) and 8 Mg (4 at 3.39 and 4 at 3.45 Å)", "Ga": "5 Ga (2 at 2.62, 2 at 2.87 and 1 at 3.25 Å) and 5 Mg (1 at 2.78, 2 at 2.87 and 2 at 2.92 Å)"}, "lowest_mixture_of_other_formulas": [{"formula": "MgGa", "space_group": "Cmcm", "share_of_atoms": 0.727, "formation_energy_eV_per_atom": -0.173, "structure_is_by_analogy": true}, {"formula": "MgGa2", "space_group": "P6_3/mmc", "share_of_atoms": 0.273, "formation_energy_eV_per_atom": -0.149, "structure_is_from": "the Materials Project"}], "energy_above_that_mixture_meV_per_atom": 68}, "structure": {"cell": {"a": 6.567, "c": 11.379}, "sites": [["Mg", "4d", "1/3", "2/3", 0], ["Mg", "6g", 0.4259, 0, 0.25], ["Ga", "12k", 0.2304, 0, 0.6071]], "relaxed_in": "r²SCAN", "before_relaxation": {"source": "a guess, made by putting other elements into another crystal's structure, and relaxing or resizing it with learned potentials", "space_group": "P6_3/mcm", "cell": {"a": 6.588, "c": 11.18}, "sites": [["Mg", "4d", "1/3", "2/3", 0], ["Mg", "6g", 0.4205, 0, 0.25], ["Ga", "12k", 0.2307, 0, 0.607]]}}, "notes_on_the_results": {"notes": ["Another structure of this formula, one from Alexandria in space group Cmmm, lies 36 meV per atom below the crystal. That structure has a formation energy of −0.135 eV per atom and 19.7 Å³ per atom, and is listed with 11 atoms in its primitive cell. On its own mesh of k-points, that structure's gap is zero in r²SCAN.", "The relaxed crystal is itself among the listed phases, one built by analogy with a form of Ba₅Ga₆.", "No moments survive from a start with parallel spins."]}, "run_times": {"relaxation_and_ground_state": ["The learned potential PET-MAD, first guess at the structure, which DFT may not use (22 atoms): 18 s on 4 vCPUs (AMD EPYC).", "r²SCAN single point, 2 runs (22 atoms): 21 s (108 k-points, light settings) and 24 s (32 k-points, spin-polarised) on 4 vCPUs (Intel Xeon).", "r²SCAN single point, 2 runs (22 atoms): 15 s (320 k-points) and 15 s (108 k-points, spin-polarised, light settings) on 16 vCPUs (Intel Xeon).", "r²SCAN relaxation, 2 runs (22 atoms, 5 steps): 25 s (144 k-points) and 29 s (320 k-points) on 16 vCPUs (Intel Xeon).", "r²SCAN single point with band energies (22 atoms, 144 k-points, bands at 64 k-points): 26 s on 16 vCPUs (Intel Xeon).", "Together these used 34 vCPU-minutes."]}}